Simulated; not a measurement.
{"formula": "BiNbO4", "space_group": "C2/c", "property": "surface energy and band edges", "of": {"face": "(1 1 0)", "terminations": ["O, with Nb at 0.83 Å beneath it as cut", "O, with Bi at 0.30 Å beneath it as cut"]}, "method": {"name": "r²SCAN on a slab", "program": "dft"}, "notes": ["The cut parts a slightly buckled plane of atoms, and a face that ends in the whole plane can have very different values.", "The cut breaks 8.2 Nb–O (2.00 Å) bonds per nm², besides 2.7 Bi–O (2.75 Å) contacts, for the two new faces together.", "The slab's two sides differ, so its energy and stress are their means, and any pair of numbers is in the order of the terminations.", "The slab is bare and stoichiometric. A learned potential (PET-OMat) chose its cut.", "The values leave out spin–orbit coupling."], "caution": "Some of these results are doubtful; see the notes after them.", "values": {"mean_surface_energy_J_per_m2": null, "ionisation_energy_eV": null, "electron_affinity_eV": null}, "structure": {"cell": {"a": 12.155, "b": 4.968, "c": 5.635, "beta": 100.46}, "sites": [["Bi", "4e", 0, 0.2198, 0.25], ["Nb", "4c", 0.25, 0.25, 0], ["O", "8f", 0.0967, 0.0898, 0.9519], ["O", "8f", 0.1979, 0.5178, 0.7391]], "relaxed_in": "r²SCAN", "starting_structure": "a calculated one from the Open Quantum Materials Database", "slab": {"atoms": 60, "thickness_A": 22.9, "surface_cell": {"a": 5.63, "b": 6.57, "gamma": 99.7}}}, "ground_state": {"method": "r²SCAN", "program": "dft", "energy_above_hull_meV_per_atom": 21, "magnetic_order": "none"}, "notes_on_the_results": {"notes": ["As cut, the slab has an electric field inside, from a polar cut or from charge that passes between its sides, and it wasn't relaxed. Another termination of this face needn't have one. Such a field tilts a slab's levels, and makes its energy depend on its thickness. So its figures are unreliable, and none is given as a value.", "The remaining notes are on the crystal's structure and ground state.", "The crystal's relaxation moved far from the starting structure.", "The crystal lies 21 meV per atom above another structure of this formula, a measured one (COD 1532718) in space group Pnna.", "Without spin–orbit coupling, a wide gap in r²SCAN of an oxide of Bi is typically within about 10% of the measured edge of absorption."], "on_the_method": {"known_error": "None applies, since it gives no value."}}, "run_times": {"this_property": ["The learned potential PET-OMat, first guess at the structure, which DFT may not use (12 atoms): 11 s on 4 vCPUs (Intel Xeon).", "The learned potential PET-OMat, screening and relaxations of candidate slabs, 4 runs (at most 128 atoms): from 91 s (1 face) to 7.0 min (15 faces) on 16 vCPUs, summing to 13 min.", "r²SCAN relaxation in a fixed cell, 6 runs (cell with vacuum): from 20 s (24 atoms, 12 k-points, 8 steps) to 91 s (60 atoms, 9 k-points, 12 steps) on 16 vCPUs (Intel Xeon), summing to 4.3 min.", "r²SCAN single point, 9 runs: from 16 s (24 atoms, 20 k-points, cell with vacuum) to 6.2 min (60 atoms, 90 k-points, cell with vacuum) on 16 vCPUs (Intel Xeon), summing to 11 min.", "r²SCAN single point, 7 runs: from 15 s to 36 s (both of those: 12 atoms, 96 k-points) on 4 vCPUs (Intel Xeon), summing to 2.9 min.", "r²SCAN single point with band energies, 3 runs (cell with vacuum): from 38 s (36 atoms, 20 k-points, bands at 38 k-points) to 89 s (60 atoms, 12 k-points, bands at 20 k-points) on 16 vCPUs (Intel Xeon), summing to 3.0 min.", "r²SCAN single point with band energies, 2 runs (12 atoms, bands at 1 k-point): 8 s (60 k-points) and 19 s (48 k-points) on 4 vCPUs (Intel Xeon).", "HSE06 single point with band energies (12 atoms, 60 k-points, bands at 4 k-points): 25 s on 16 vCPUs (Intel Xeon).", "HSE06 single point, 3 runs (cell with vacuum): from 37 s (24 atoms, 9 k-points) to 70 s (36 atoms, 4 k-points) on 16 vCPUs (Intel Xeon), summing to 2.8 min.", "Together these used 9.4 vCPU-hours.", "These runs were for 4 cuts of its faces together."]}}